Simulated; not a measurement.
{"formula": "YAuSe2", "space_group": "P-42_1m", "property": "refractive index and optical absorption", "method": {"name": "r²SCAN by independent particles, moved to HSE06's gap, without excitons, local fields, phonons or spin–orbit coupling", "program": "dft", "known_error": "In our tests on 54 crystals with direct gaps over 1.2 eV, it missed the refractive index measured below the gap by 3% on average, while Abbe numbers were about a quarter too high, and absorption near the edge was often only half the measured."}, "notes": ["If p, d or f levels of Au form a band edge, spin–orbit coupling mixes them, which can brighten a weak or forbidden transition, though not one that parity forbids, and can shrink the spread between polarisations.", "The onsets share the error of HSE06's gap. In our tests on 150 semiconductors to which it gave 1 to 4 eV, HSE06 missed the measured gap by 0.3 eV on average, and was up to about 1 eV too narrow in ionic ones."], "caution": "Some of these results are doubtful; see the notes after them.", "values": {"refractive_index_at_long_wavelengths": 3.06, "electronic_permittivity": 9.39, "refractive_index_at_589_nm": 3.47, "refractive_index_at_589_nm_by_polarisation": {"across c": 3.53, "along c": 3.35}, "birefringence_at_long_wavelengths": 0.209, "birefringence_at_589_nm": 0.174, "abbe_number": null, "onset_of_direct_absorption_at_1_per_μm_eV": 1.26, "onset_above_band_gap_eV": 0.11, "onset_of_direct_absorption_at_10_per_μm_eV": 2.56, "direct_absorption_at_589_nm_per_μm": 5.2, "efficiency_of_an_ideal_solar_cell_0.5_μm_thick_by_direct_absorption_percent": 28.3}, "structure": {"cell": {"a": 6.564, "c": 4.478}, "sites": [["Y", "2c", 0, 0.5, 0.1902], ["Au", "2a", 0, 0, 0], ["Se", "4e", 0.2003, 0.7003, 0.7112]], "relaxed_in": "r²SCAN", "starting_structure": "a calculated one from the Alexandria database"}, "ground_state": {"method": "r²SCAN", "program": "dft", "energy_above_hull_meV_per_atom": 93, "magnetic_order": "none"}, "notes_on_the_results": {"notes": ["Every transition is moved up by 0.44 eV, which makes the least direct gap 1.16 eV, as in HSE06. That is also its band gap.", "The transition across r²SCAN's least direct gap, at Γ, is forbidden or nearly so: its Kane energy 2|p|²/m is under 0.01 eV. The first transition at that point whose mean Kane energy is 1 eV or more lies 0.05 eV higher.", "Some polarisation reaches 1 per μm at 1.24 eV, and at 1.62 eV all of them do, a spread of 0.38 eV. By axis, it is first reached at 1.24 eV across c and 1.62 eV along c.", "Up to 8 eV, the mean ε₂, smoothed by 0.1 eV, has peaks of 13 at 3.4 eV and 7.2 at 6.9 eV.", "Light of 589 nm lies above the direct gap, so the index there is the real part of a complex one, which we haven't tested and which can change fast with the wavelength. The mean index rises by 0.3927 from 656 to 486 nm, for an Abbe number of 6.3, which doesn't count, since the crystal absorbs at or near those wavelengths.", "Sunlight (AM1.5G) offers 42.1 mA/cm² above the band gap of 1.16 eV, of which a film 500 nm thick on a mirror, with no reflection at its front, absorbs 35.8. With only the radiative loss of a perfect absorber with that gap, a film's efficiency would be 28.3%.", "The remaining notes are on the crystal's structure and ground state.", "Another structure of this formula, one built by analogy with a form of YAgSe₂, in space group Pnma, lies 37 meV per atom below the crystal.", "At its size, the gap in r²SCAN is typically 20 to 40% too narrow, by our tests, and can be under half the real one."]}, "run_times": {"this_property": ["HSE06 single point with band energies (8 atoms, 108 k-points, bands at 2 k-points): 19 s on 16 vCPUs (AMD EPYC).", "r²SCAN single point with independent-particle optics (8 atoms, 160 k-points, 80-point k-mesh for the optics, 108 bands, k·p interpolation between the k-points): 45 s on 4 vCPUs (AMD EPYC).", "r²SCAN single point with independent-particle optics (8 atoms, 160 k-points, 1 k-point for the optics, 23 empty bands): 19 s on 4 vCPUs (AMD EPYC).", "Together these used 9.3 vCPU-minutes."]}}